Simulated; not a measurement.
{"step": "Al(C2H5)2(acac)* → Al(C2H5)2* + acac*", "abbreviations": {"acac": "acetylacetonate, C5H7O2"}, "face": "θ-CuAl₂(001)", "about": "Part of a network of reactions for the thermal atomic layer deposition of CuAl2 on itself. The slab was cut from the crystal at rev-vdW-DF2's lattice (a = 6.044, c = 4.870 Å), and is 7.1 Å thick, with its lowest 55% of atoms held and Al outermost. In rev-vdW-DF2 it had the lowest surface energy of 29 endings of 9 low-index faces that aren't polar, each in its smallest cell, at chemical potentials midway between those of the film's equilibria with its two neighbouring solids. In rev-vdW-DF2's tests of this slab with Cl, CO and an adatom, a finer k-mesh than the energies' moved an energy of adsorption by up to 0.07 eV (5.8%), a wider cell (where the site was the same) by 0.02 eV (1.8%), and more held layers by 0.10 eV (8.0%), where the percentages are of those energies' mean size. The film is taken to be this form of the crystal, though it may grow in another, or be amorphous.", "method": "Plane-wave PAW DFT in our DFT code. rev-vdW-DF2 made the structures and vibrations, from starts that learned potentials proposed, and r²SCAN+rVV10, optB88-vdW and RPBE are single points on those structures. optB88-vdW is close kin to rev-vdW-DF2, so their agreement shows little, and RPBE has no dispersion, so it binds large fragments too weakly. A star marks what is adsorbed. Each fragment is alone in its cell on a clean face, where a film that grows is crowded and rough. Energies are electronic, with no zero-point energy unless they say so. The slab is Al80Cu30, with its lowest 60 atoms held, in a cell of 1.83 nm² by 27.5 Å, with a dipole correction. Its k-mesh is 2×2 shifted for structures and 3×3 for energies, which are extrapolated from a Gaussian smearing of 0.2 eV. Each energy had a search for lower electronic states. rev-vdW-DF2's also tested for a magnet, and the other methods have spin only where it found one. Wavenumbers are with the slab held still, so by the reduced mass the stretch of a bond to one of its atoms is too low, by up to about half where that atom is much the lighter. Reactants and products are each at their lowest found, and apart, from runs that aren't among those timed here. Free molecules and solids were relaxed in rev-vdW-DF2 too, in cells and meshes of their own, and each method has one cutoff for them and the slab. Atoms count as bonded within 1.22 times the sum of their covalent radii plus 0.1 Å, and hollows of different stacking aren't told apart.", "search": "The learned potential PET-MAD began 64 scans, and refined the lowest. Another learned potential climbed from 32 copies of the lowest tops. DFT tried 2 of the lowest paths, and a lower one may exist. Moves between sites and conformers are taken to be faster than the step. One calculator jumped between all these structures, which is the likely cause of any warning on its trajectory's energy.", "known_errors": ["Against 15 barriers of small molecules on Ru, Rh, Ir and NiAl, derived from measurements (three are those of functionals that match molecular beams, one of them RPBE), the mean absolute error was 0.41 eV (46% of the mean size) in rev-vdW-DF2, 0.50 (55%) in r²SCAN+rVV10, 0.35 (39%) in optB88-vdW and 0.16 (18%) in RPBE. On average rev-vdW-DF2 put the 7 from the gas 0.56 eV (77%) too low, the 5 splittings on the surface 0.29 eV (31%) too low and the 3 recombinations 0.28 eV (22%) too high. In rev-vdW-DF2, 29 differences between them of over 0.2 eV (0.87 on average) were 58% off, and 86% had the right sign. So rev-vdW-DF2 missed our pass mark (0.2 eV and 25%, with differences under 50% off and 85% right in sign). RPBE met it. Trends between faces are barely tested. No measured case had a halogen, a precursor or a large ligand, or was on Mo or a silicide.", "In all 26 whole reactions that were checked against tabulated enthalpies (of metal halides, carbonyls and RuO₄), all four methods put the way from the gaseous precursor to the film too far uphill, by a mean 1.6 to 1.9 eV a molecule (47% to 57% of the mean size). Their spread doesn't show this error, and how it's shared among the steps is unknown.", "A random 162 steps were searched again on PET-MAD alone, about three times as hard and from another seed. In rev-vdW-DF2 its top was over 0.1 eV lower (about 14% of a typical barrier) in 24, and that much higher in 11. Only 10 of the lower ones were converged saddles that lead to the products, and those were at most 0.5 eV lower.", "As a test of the program alone, VASP made r²SCAN+rVV10 single points on the same structures for 1099 steps of smaller fragments without spin. Its barriers differed from our DFT code's by a mean 0.004 eV (0.6% of their mean size), and by at most 0.03."], "outcome": "The top is a saddle that was converged on DFT's forces, with a negative curvature along its mode. DFT relaxations from its two sides gave the structures before and after it. Those could stop at 0.05 eV/Å, so either may be a shelf and no true minimum. It's the highest point of a path of several stages, not all of which DFT followed.", "top_above_the_reactants_eV": {"rev-vdW-DF2": 1.02, "r²SCAN+rVV10": 1.11, "optB88-vdW": 1.01, "RPBE": 0.97, "range": "0.14 eV, 14% of their mean size (0.10 eV without RPBE)"}, "top_above_the_free_molecule_eV": {"rev-vdW-DF2": -1.0, "r²SCAN+rVV10": -0.93, "optB88-vdW": -1.21, "RPBE": 0.78, "range": "1.99 eV, 203% of their mean size (0.28 eV without RPBE)", "signs": "differ, but only by RPBE's"}, "reaction_energy_eV": {"rev-vdW-DF2": 0.49, "r²SCAN+rVV10": 0.33, "optB88-vdW": 0.59, "RPBE": 0.44, "range": "0.26 eV, 56% of their mean size (0.26 eV without RPBE)", "signs": "agree"}, "rates": {"about": "By transition-state theory, at kT/h over the highest in free energy of the top and the two sides, with no tunnelling, diffusion or count of equivalent paths. Where two fragments meet, a constant is per site, and is to be multiplied by both coverages. The adsorbate's atoms vibrate harmonically on a rigid slab, with imaginary modes and those under 50 cm⁻¹ raised to that, which understates the entropy of what is loosely bound.", "°C": [200, 300, 400], "forward": {"rev-vdW-DF2_zero_point_change_to_the_top_eV": -0.05, "rev-vdW-DF2_prefactor_over_the_top_at_300_°C_per_s": "2.0e+13", "log10_rate_constant_per_s": {"rev-vdW-DF2": [2.9, 4.8, 6.1], "r²SCAN+rVV10": [1.9, 4.0, 5.4], "optB88-vdW": [3.0, 4.9, 6.2], "RPBE": [3.5, 5.2, 6.5], "range": [1.6, 1.2, 1.1], "range_without_RPBE": [1.1, 0.9, 0.8]}}, "backward": {"rev-vdW-DF2_zero_point_change_to_the_top_eV": -0.01, "rev-vdW-DF2_prefactor_over_the_top_at_300_°C_per_s": "6.9e+12", "log10_rate_constant_per_s": {"rev-vdW-DF2": [7.3, 8.3, 9.0], "r²SCAN+rVV10": [4.6, 6.0, 7.1], "optB88-vdW": [8.5, 9.2, 9.8], "RPBE": [7.3, 8.3, 8.9], "range": [3.9, 3.2, 2.7], "range_without_RPBE": [3.9, 3.2, 2.7]}}, "from_the_gas": {"about": "Of an ideal gas that is trapped at every collision, and then either leaves or takes this step, on 15 sites a nm².", "collisions_per_site_and_s_at_10_Pa": [5900.0, 5400.0, 5000.0], "log10_chance_per_collision": {"rev-vdW-DF2": [0.0, 0.0, -0.1], "r²SCAN+rVV10": [0.0, 0.0, -0.2], "optB88-vdW": [0.0, 0.0, 0.0], "RPBE": [-15.2, -13.7, -12.7], "range": [15.2, 13.7, 12.7], "range_without_RPBE": [0.0, 0.0, 0.2]}}}, "in_rev-vdW-DF2": {"apart": {"Al(C2H5)2(acac)*": "O to 1 Al (×2); C to 1 Al", "Al(C2H5)2*": "Al to 4 Al and 1 Cu; C to 1 Al", "acac*": "C to 1 Al (×2); O to 2 Al; O to 1 Al"}, "along_the_path": {"before": {"eV_against_the_top_on_the_structures_mesh": -0.31, "parting_Al1–O29_Å": 1.88, "bonded": "Al to 2 Al; O to 1 Al (×2); C to 1 Al"}, "top": {"eV_against_the_top_on_the_structures_mesh": 0.0, "parting_Al1–O29_Å": 2.42, "bonded": "Al to 2 Al; O to 1 Al; C to 1 Al; O to 2 Al"}, "after": {"eV_against_the_top_on_the_structures_mesh": -0.19, "parting_Al1–O29_Å": 3.79, "bonded": "Al to 3 Al; O to 1 Al; C to 1 Al (×2); O to 2 Al"}}, "at_the_top": {"bonds_to_the_slab_Å": {"Al1–Al(s)": [2.69, 2.97], "O21–Al(s)": [1.84], "C24–Al(s)": [2.05], "O29–Al(s)": [1.98, 1.99]}, "own_bonds_Å": {"Al1–C2": 1.99, "C2–C5": 1.54, "Al1–C9": 1.99, "C9–C12": 1.53, "C16–C20": 1.5, "C20–O21": 1.32, "C20–C22": 1.39, "C22–C24": 1.51, "C24–C25": 1.52, "C24–O29": 1.52}, "bader_charge_e": -2.23, "bader_charges_e": {"Al1": 1.71, "C2": -0.65, "C5": 0.03, "C9": -0.64, "C12": 0.04, "C16": 0.02, "C20": 0.63, "O21": -1.33, "C22": -0.27, "C24": -0.2, "C25": 0.02, "O29": -1.43}, "work_function_eV": {"clean": 4.06, "with_it": 3.85}, "largest_move_of_a_slab_atom_Å": 0.79, "wavenumbers_cm-1": "38i 42 51 61 77 83 97 105 106 123 135 163 169 182 188 208 212 223 235 250 282 289 294 322 417 436 497 504 512 566 578 594 615 658 712 790 880 884 892 926 933 939 967 989 1001 1002 1002 1067 1118 1158 1160 1190 1206 1213 1338 1347 1352 1357 1359 1379 1385 1406 1415 1420 1423 1429 1443 1443 1452 1510 2876 2894 2897 2911 2913 2915 2931 2940 2951 2955 2962 2974 2976 2980 2995 3037 3045", "structure_Å": "Al1 0.00 0.00 2.65; C2 -1.74 -0.47 3.50; H3 -1.53 -1.23 4.28; H4 -2.45 -0.95 2.81; C5 -2.38 0.78 4.13; H6 -1.72 1.27 4.86; H7 -3.32 0.54 4.65; H8 -2.62 1.54 3.36; C9 1.46 0.41 3.95; H10 1.59 -0.47 4.61; H11 0.96 1.17 4.58; C12 2.81 0.94 3.49; H13 3.46 1.23 4.34; H14 2.70 1.84 2.86; H15 3.38 0.21 2.89; C16 -1.70 -5.24 3.41; H17 -2.13 -4.71 4.27; H18 -1.05 -6.05 3.77; H19 -2.54 -5.67 2.84; C20 -0.95 -4.25 2.56; O21 -1.70 -3.29 2.05; C22 0.40 -4.37 2.30; H23 0.93 -5.17 2.83; C24 1.33 -3.27 1.82; C25 2.31 -2.91 2.93; H26 2.99 -2.10 2.60; H27 2.93 -3.78 3.19; H28 1.78 -2.57 3.84; O29 0.56 -2.02 1.43; Al(s) 1.41 -0.76 0.14; Al(s) -0.42 1.49 0.44; Al(s) -1.10 -2.52 0.49; Al(s) 2.29 -3.83 0.10"}}, "notes": ["Whatever has over nine atoms other than H is in a wider cell than the rest. Each energy is taken against its own cell's clean slab.", "No barrier was sought between the gas and its adsorbed state."], "notes_on_the_results": {"doubts": ["acac* moves an atom of the slab by 0.8 Å, so it doesn't simply lie on the face as that was cut.", "The top moves an atom of the slab by 0.79 Å, so it doesn't simply lie on the face as that was cut."]}, "run_times": ["a search for a fragment's poses with the learned potential PET-MAD (139 atoms): 1,587 s on 16 vCPUs (AMD EPYC).", "a search for a step's saddles with the learned potential PET-MAD (139 atoms): 7,402 s on 16 vCPUs (AMD EPYC).", "rev-vdW-DF2 search for a saddle and its ends in our DFT code, with the learned potential PET-MAD choosing the steps (139 atoms): 1,704 s on 16 vCPUs (AMD EPYC).", "rev-vdW-DF2 relaxation of a slab in our DFT code (110 atoms): 31 s on 16 vCPUs (AMD EPYC).", "rev-vdW-DF2 single point on a slab in our DFT code, with a search for lower electronic states, 3 runs (110 to 139 atoms): 26 to 293 s each on 16 vCPUs (AMD EPYC).", "r²SCAN+rVV10 single point on a slab in our DFT code, with a search for lower electronic states, 2 runs (110 to 139 atoms): 165 to 291 s each on 16 vCPUs (AMD EPYC).", "optB88-vdW single point on a slab in our DFT code, with a search for lower electronic states, 2 runs (110 to 139 atoms): 61 to 117 s each on 16 vCPUs (AMD EPYC).", "RPBE single point on a slab in our DFT code, with a search for lower electronic states, 2 runs (110 to 139 atoms): 47 to 103 s each on 16 vCPUs (AMD EPYC, Intel Xeon).", "searches for saddles and their ends with a learned potential, and not DFT (139 atoms): 37 s on one shared H100.", "rev-vdW-DF2 force constants of an adsorbate by finite differences in our DFT code, 5 runs (139 atoms): 852 to 1,421 s each on 16 vCPUs (AMD EPYC)."]}